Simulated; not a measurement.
{"material": "amorphous Zr₅₇Y₄₃ oxynitride with 16% N", "family": "amorphous high-κ oxides", "design": {"base": "Y", "second": "Zr", "second_percent": 57, "third": null, "third_percent": 0, "fourth": null, "fourth_percent": 0, "nitrogen": 16}, "nominal_atomic_percent": {"N": 9.97, "O": 52.34, "Y": 16.21, "Zr": 21.49}, "method": "One cell of this glass, which learned potentials quenched from the melt and DFT then relaxed. One cell's values scatter about the glass's. Springs kept the hot anions from pairing. So fast a quench leaves more disorder than a real glass has, and the composition may really crystallise or unmix. VASP then calculated the cells in r²SCAN+rVV10 at one k-point, without spin. A cell counts as relaxed if no force is over 0.15 eV/Å. A learned potential proposes how the ions follow a strain or a field, and directions in which it slides are pinned. That can leave one cell's modulus a fifth too high. The moduli are Voigt's averages, an upper bound. Neighbours are counted within 1.32 times the cation's usual distance to its three nearest anions, and their means are over the cations. The mean bond length averages each kind of bond's median. The formation energy is from the elements' crystals and molecules, whose runs had their own cutoff and k-meshes, with no correction. The electrons' responses are plain r²SCAN's. The spectrum is of independent electrons on a finer mesh, with the empty bands raised by HSE06's shift. Tauc's line is fitted where α is 30,000 to 200,000 per cm, and no gap is given where it ends well below the cells' lowest transitions. The index is at 633 nm, from ε∞ in a finite field, with that spectrum's dispersion.", "check_against_measurements": {"summary": "Against measurements on dense films and bulk glasses of oxides and oxynitrides, this method's mean error, and its root-mean-square error in a change, were: density 1% low and 5% (45 cases); Young's modulus 18% low and 21% (29 cases); index 1% high and 3% (34 cases); dielectric constant κ 3% low and 37% (76 cases); Tauc gap 13% low and 23% (31 cases, and 1 with no value). Over amorphous materials of all sorts, they were 1% high and 2% for 50 bond lengths, and 1% high and 13% for 53 coordination numbers. No formation energy or thermal conductivity was compared.", "properties": {"density": {"bar": "met", "least_change_taken_as_resolved": "12%"}, "Young's modulus": {"bar": "missed, with an error in a change of 21% (23% among films), against a bar of 11% and 64% for predicting no change", "least_change_taken_as_resolved": "26%"}, "refractive index": {"bar": "missed, with an error in a change of 4.1% among films, against a bar of 3.5% and 19% for predicting no change", "least_change_taken_as_resolved": "7%"}, "dielectric constant κ": {"bar": "missed, with an error in a change of 37% (45% among films), against a bar of 15% and 90% for predicting no change", "least_change_taken_as_resolved": "57%"}, "Tauc gap": {"bar": "missed, with an error in a change of 23%, against a bar of 9% and 39% for predicting no change", "least_change_taken_as_resolved": "26%"}, "mean bond length": {"bar": "missed, with an error in a change of 2.7% among films, against a bar of 2% and 22% for predicting no change", "least_change_taken_as_resolved": "4%"}, "mean coordination number": {"bar": "missed, with an error in a change of 13% (15% among films), against a bar of 10% and 69% for predicting no change", "least_change_taken_as_resolved": "17%"}}}, "known_limit": "In the comparison with measurements, five of nine films with much La or Zr had a calculated κ of 1.6 to 1.8 times the measured one, though two of LaLuO₃ had a third too little. So a rise in κ that comes from adding either may not be real.", "atoms_in_the_cell": {"N": 10, "O": 53, "Y": 16, "Zr": 22}, "density_g_per_cm3": 5.494, "youngs_modulus_gpa": 142.893, "mean_coordination": 6.316, "mean_bond_length_angstrom": 2.224, "formation_energy_ev_per_atom": -3.402, "static_dielectric_constant": 25.731, "refractive_index": 2.261, "tauc_gap_ev": 3.707, "bulk_modulus_gpa": 136.097, "shear_modulus_gpa": 53.922, "electronic_dielectric_constant": 4.869, "hse06_gap_between_levels_at_gamma_ev": 3.615, "failures": [], "structure_from_the_learned_potential": {"cubic_cell_side_angstrom": 11.03, "positions_angstrom": {"N": [[2.125, 5.689, 8.637], [5.294, 1.584, 2.886], [8.943, 10.057, 7.104], [8.898, 8.707, 1.615], [6.674, 4.118, 3.821], [8.953, 4.124, 8.917], [6.559, 10.38, 8.362], [6.744, 7.437, 9.822], [2.401, 6.942, 5.948], [10.706, 6.001, 6.835]], "O": [[7.577, 1.918, 8.401], [0.23, 9.848, 5.736], [5.017, 7.961, 7.366], [6.316, 4.112, 1.045], [9.651, 4.289, 3.166], [5.687, 9.39, 2.396], [10.049, 1.223, 8.556], [0.262, 3.468, 7.815], [0.511, 4.043, 10.516], [8.364, 6.435, 3.752], [3.036, 9.789, 5.317], [0.756, 2.554, 2.111], [7.91, 1.461, 5.836], [2.567, 10.281, 0.247], [0.135, 7.28, 3.767], [0.505, 9.391, 1.701], [9.454, 6.962, 9.076], [3.157, 3.496, 3.374], [3.572, 9.922, 8.553], [8.112, 0.932, 2.776], [5.366, 2.052, 5.46], [1.968, 1.166, 8.794], [5.945, 4.864, 6.786], [5.608, 1.943, 10.977], [2.623, 1.297, 5.297], [0.187, 0.679, 0.087], [8.037, 7.031, 6.485], [0.259, 0.336, 3.306], [5.147, 10.113, 10.963], [8.12, 0.8, 10.939], [10.504, 1.753, 5.802], [8.323, 9.589, 4.398], [3.827, 4.136, 10.483], [4.591, 5.758, 4.535], [6.286, 7.718, 4.661], [0.837, 4.597, 4.697], [9.459, 9.483, 10.091], [2.98, 1.867, 0.717], [4.704, 1.899, 8.188], [3.794, 5.309, 1.615], [3.033, 10.655, 2.768], [8.773, 3.471, 0.789], [3.058, 7.939, 2.928], [0.683, 7.401, 10.911], [6.252, 4.513, 9.511], [9.416, 6.059, 0.872], [5.597, 10.583, 5.609], [0.926, 5.584, 1.79], [1.009, 9.038, 8.226], [8.665, 4.361, 5.873], [6.897, 6.744, 1.575], [3.226, 3.868, 6.41], [3.85, 7.629, 10.824]], "Y": [[6.376, 0.37, 1.309], [4.355, 4.057, 8.345], [7.057, 9.022, 6.345], [2.258, 5.699, 10.934], [2.452, 5.79, 3.388], [1.985, 10.811, 6.993], [3.89, 0.74, 9.948], [1.329, 9.31, 3.916], [10.268, 8.211, 7.223], [9.619, 10.871, 1.565], [2.804, 7.732, 8.021], [4.181, 7.946, 5.11], [0.977, 2.388, 4.356], [0.726, 9.495, 10.331], [5.456, 5.965, 0.093], [7.535, 5.799, 8.255]], "Zr": [[7.005, 2.102, 4.015], [10.672, 4.015, 1.425], [10.771, 7.447, 1.764], [7.405, 3.004, 10.342], [6.802, 5.767, 5.183], [3.863, 9.078, 1.358], [4.186, 0.424, 4.387], [8.492, 7.677, 10.805], [0.474, 2.186, 9.454], [8.498, 10.948, 9.022], [6.148, 1.045, 7.138], [7.403, 8.315, 2.994], [7.836, 4.947, 2.205], [9.229, 2.854, 7.192], [10.046, 5.601, 4.881], [9.536, 10.954, 5.408], [1.637, 0.653, 1.597], [4.366, 3.243, 1.391], [10.661, 5.29, 8.905], [4.457, 3.784, 4.85], [5.399, 8.967, 9.203], [1.653, 5.215, 6.636]]}}, "structure_relaxed_by_dft": {"cubic_cell_side_angstrom": 11.011, "positions_angstrom": {"N": [[2.1, 5.682, 8.638], [5.284, 1.581, 2.856], [8.947, 10.045, 7.081], [8.881, 8.706, 1.604], [6.643, 4.114, 3.788], [8.934, 4.106, 8.949], [6.57, 10.353, 8.351], [6.722, 7.429, 9.787], [2.393, 6.941, 5.966], [10.662, 5.98, 6.842]], "O": [[7.572, 1.912, 8.372], [0.248, 9.848, 5.738], [5.023, 7.934, 7.346], [6.326, 4.101, 1.003], [9.632, 4.275, 3.188], [5.669, 9.381, 2.398], [10.052, 1.224, 8.531], [0.245, 3.49, 7.82], [0.513, 4.039, 10.519], [8.327, 6.417, 3.729], [3.035, 9.779, 5.32], [0.763, 2.548, 2.122], [7.917, 1.453, 5.819], [2.554, 10.263, 0.233], [0.082, 7.293, 3.792], [0.522, 9.359, 1.697], [9.413, 6.96, 9.034], [3.152, 3.5, 3.401], [3.573, 9.929, 8.513], [8.104, 0.923, 2.777], [5.384, 2.027, 5.432], [1.992, 1.227, 8.768], [5.903, 4.803, 6.734], [5.598, 1.933, 10.951], [2.636, 1.296, 5.267], [0.195, 0.685, 0.076], [8.024, 7.004, 6.436], [0.232, 0.326, 3.312], [5.123, 10.092, 10.946], [8.125, 0.827, 10.914], [10.507, 1.761, 5.797], [8.329, 9.558, 4.382], [3.822, 4.124, 10.467], [4.577, 5.743, 4.528], [6.263, 7.71, 4.644], [0.832, 4.614, 4.701], [9.445, 9.471, 10.086], [2.991, 1.86, 0.742], [4.697, 1.877, 8.155], [3.805, 5.291, 1.621], [3.02, 10.624, 2.757], [8.774, 3.45, 0.812], [3.037, 7.92, 2.934], [0.602, 7.355, 10.868], [6.231, 4.517, 9.463], [9.396, 6.033, 0.873], [5.6, 10.543, 5.597], [0.928, 5.594, 1.811], [1.018, 9.042, 8.216], [8.624, 4.345, 5.891], [6.888, 6.733, 1.552], [3.186, 3.841, 6.409], [3.807, 7.597, 10.805]], "Y": [[6.377, 0.363, 1.283], [4.335, 4.029, 8.337], [7.06, 8.995, 6.333], [2.252, 5.679, 10.934], [2.471, 5.766, 3.392], [1.987, 10.827, 6.99], [3.884, 0.751, 9.931], [1.329, 9.292, 3.916], [10.294, 8.216, 7.172], [9.602, 10.87, 1.555], [2.809, 7.73, 8.012], [4.172, 7.94, 5.101], [0.991, 2.408, 4.354], [0.716, 9.461, 10.321], [5.433, 5.946, 0.087], [7.521, 5.774, 8.211]], "Zr": [[7.004, 2.105, 4.0], [10.655, 4.018, 1.444], [10.723, 7.44, 1.779], [7.419, 3.008, 10.318], [6.764, 5.749, 5.153], [3.844, 9.062, 1.353], [4.195, 0.402, 4.376], [8.475, 7.659, 10.776], [0.474, 2.195, 9.454], [8.508, 10.926, 8.995], [6.152, 1.032, 7.122], [7.381, 8.299, 2.989], [7.82, 4.938, 2.186], [9.215, 2.834, 7.173], [10.008, 5.603, 4.882], [9.535, 10.946, 5.366], [1.634, 0.656, 1.596], [4.384, 3.221, 1.409], [10.637, 5.31, 8.923], [4.45, 3.764, 4.884], [5.389, 8.959, 9.174], [1.629, 5.208, 6.655]]}}, "run_times": ["melt and quench on the learned potential PET-MAD-S 1.6 (with VASP's single points, to correct its pressure), 6 runs (98 to 101 atoms): 4,679 to 12,428 s each on 4 vCPUs (AMD EPYC, Intel Xeon).", "r²SCAN+rVV10 relaxation in VASP, 6 runs (98 to 101 atoms): 347 to 766 s each on 16 vCPUs (AMD EPYC, Intel Xeon).", "r²SCAN response to a field in VASP, 4 runs (98 to 101 atoms): 1,832 to 5,606 s each on 16 vCPUs (AMD EPYC).", "r²SCAN+rVV10 force constants in VASP, 4 runs (98 to 101 atoms): 519 to 761 s each on 16 vCPUs (AMD EPYC).", "r²SCAN+rVV10 elastic constants in VASP, 6 runs (98 to 101 atoms): 1,021 to 10,115 s each on 16 vCPUs (AMD EPYC, Intel Xeon).", "HSE06 levels in VASP, 4 runs (98 to 101 atoms): 352 to 600 s each on 16 vCPUs (AMD EPYC).", "r²SCAN optical spectrum in VASP, 4 runs (98 to 101 atoms): 903 to 2,769 s each on 16 vCPUs (AMD EPYC, Intel Xeon)."]}